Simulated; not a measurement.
{"formula": "CdBeS2", "space_group": "Pna2_1", "property": "point defect", "of": {"defect": "interstitial Cd"}, "method": {"name": "HSE06 supercell at one k-point, with the atoms held where r²SCAN left them after a search in PBEsol, and corrected for its size", "program": "VASP 6.6.1, with our DFT code for the band gap and the permittivities, and pydefect 0.10.1 for the correction"}, "notes": ["Charges from +2 to −2 were calculated, in a supercell of 64 atoms whose images lie 11.8 Å apart. There, at one mean-value k-point, away from Γ, VASP relaxed eleven defect structures with PBEsol, and then, with r²SCAN, the best at each charge that the defect held. A relaxation stops, often at its first step in the second functional, once it is predicted to gain under 4 meV more in the first or 8 meV in the second, and that gain is counted. One that runs out of steps may have up to 50 meV left. The size correction (after Kumagai and Oba) uses a static permittivity of 8.5 to 9.1 by axis.", "Each charge's spin was chosen at a k-point that splits degenerate levels, and in PBEsol unless another came close there, so a higher one may be the true one. Only its likeliest places were calculated, so a lower one may have been missed. Only the nearest neighbours are listed, so longer bonds may be left out.", "The remaining notes are on the crystal's structure and ground state.", "The gap in r²SCAN is typically 20 to 30% too narrow, by our tests."], "caution": "Some of these results are doubtful; see the notes after them.", "values": {"host_band_gap_eV": 3.6, "stable_charges": [2, 1, 0, -1, -2], "transition_levels": [{"charges": "+2/+1", "above_valence_band_eV": 2.5, "below_conduction_band_eV": 1.1}, {"charges": "+1/0", "above_valence_band_eV": 2.74, "below_conduction_band_eV": 0.86}, {"charges": "0/-1", "above_valence_band_eV": 3.07, "below_conduction_band_eV": 0.52}, {"charges": "-1/-2", "above_valence_band_eV": 3.36, "below_conduction_band_eV": 0.23}]}, "structure": {"cell": {"a": 6.443, "b": 7.657, "c": 6.196}, "sites": [["Cd", "4a", 0.0892, 0.1223, 0], ["Be", "4a", 0.0707, 0.6257, 0.0008], ["S", "4a", 0.0502, 0.596, 0.6592], ["S", "4a", 0.1111, 0.1543, 0.5927]], "relaxed_in": "r²SCAN", "starting_structure": "a calculated one from the Alexandria database"}, "ground_state": {"method": "r²SCAN", "program": "our DFT code", "energy_above_hull_meV_per_atom": 31, "magnetic_order": "none"}, "notes_on_the_results": {"notes": ["VASP then ran HSE06 on five of the defect's structures and on the perfect cell, with the atoms held. Those are the states that were stable in r²SCAN or might become so, and the hybrid hasn't tested any other charge. The valence-band top is the perfect cell's highest level, moved by r²SCAN's step from its k-point to the true top, and the gap of 3.6 eV is HSE06's by our DFT code.", "As the Fermi level rises through the gap, the defect's charge goes from +2 to +1, then 0, then −1, then −2. (+2/+1) lies 2.50 eV above the valence-band top and 1.10 eV below the conduction-band bottom. (+1/0) lies 2.74 eV above the valence-band top and 0.86 eV below the conduction-band bottom. (0/−1) lies 3.07 eV above the valence-band top and 0.52 eV below the conduction-band bottom. (−1/−2) lies 3.36 eV above the valence-band top and 0.23 eV below the conduction-band bottom.", "Counting from the valence-band top, the study from r²SCAN's energies, in the same gap, has (+2/+1) at 2.48 eV; (+1/0) at 2.70 eV; (0/−1) at 3.09 eV; (−1/−2) at 3.36 eV.", "At a charge of +2, it has 5 S at 2.53 to 2.74 Å, 2 Be at 2.60 to 2.76 Å and 2 Cd at 2.77 to 3.01 Å. At a charge of +1, with one unpaired electron and 50% of the atoms' spin on one Cd and one S, it has 5 S at 2.55 to 2.86 Å, 2 Be at 2.59 to 2.76 Å and 2 Cd at 2.68 to 2.85 Å. At a charge of 0, it has 5 S at 2.58 to 3.03 Å, 3 Be at 2.61 to 3.13 Å and 3 Cd at 2.63 to 3.00 Å. At a charge of −1, with one unpaired electron and 68% of the atoms' spin on three Cd and two S, it has 1 Be at 2.53 Å, 3 Cd at 2.59 to 3.15 Å and 3 S at 2.67 to 2.84 Å, and one S atom has moved 1.2 Å away from it. At a charge of −2, it has 1 Be at 2.55 Å, 3 Cd at 2.59 to 3.14 Å and 3 S at 2.74 to 2.86 Å, and one S atom has moved 1.2 Å away from it.", "That near the conduction-band bottom, and at so high a charge, (−1/−2) may not lie in the gap at all, given the error of the correction for the cell's size.", "HSE06 often makes so wide a gap too narrow, by a few tenths of an eV or, in the widest, by over 2 eV, so levels may lie further from one edge or both than is given, and one just inside the true gap may be missed."], "on_the_method": {"known_error": "This sort of defect wasn't checked systematically, but donors' levels deeper than 0.1 eV were 0.3 eV from measured ones on average, and anion vacancies' 0.5 eV."}}, "run_times": {"this_property": ["Our DFT code, r²SCAN single point (16 atoms, 36 k-points): 12 s on 4 vCPUs (AMD EPYC).", "Our DFT code, HSE06 single point (16 atoms, 3×3×3 k-mesh): 41 s on 16 vCPUs (AMD EPYC).", "Our DFT code, r²SCAN single point with band energies (16 atoms, 64 k-points, bands at 4 k-points): 17 s on 4 vCPUs (AMD EPYC).", "Our DFT code, r²SCAN DFPT Γ-point phonons, permittivity and Born charges with their ground state (16 atoms, 36 k-points, further k-points of its own for the field's response): 2.8 min on 4 vCPUs (Intel Xeon 6975P-C).", "pydefect, finite-size charge corrections, 17 runs: 2 to 3 s each on 4 vCPUs, summing to 36 s.", "Its runs, timed or not, include those on the perfect crystal, and the semilocal search for the defect's structures."]}}